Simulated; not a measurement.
{"formula": "Ta5Mo4Co", "space_group": "P4/mmm", "property": "optical response and colour of a metal", "method": {"name": "r²SCAN", "program": "dft", "known_error": "In our tests on 21 metals, its reflectance near 633 nm missed the measured one by 4 percentage points in the median, but by 19 to 28 in copper, TiN and AuAl₂, and in an earlier test by 38 in VN."}, "notes": ["The spectrum is that of independent particles, without local fields or spin–orbit coupling. The free electrons' damping isn't calculated, but taken as 0.1 eV. The transitions between bands are smeared by 0.1 eV, and their lifetimes, which would smooth peaks and dips, are left out.", "A reflectance is a flat surface's at normal incidence, and the colour is that of its mirror reflection in daylight. They and ε are means over polarisations. The film is free-standing and has that mean ε, and the sunlight is AM1.5G. The sphere is far smaller than the wavelength, and a value for a range is a mean over photon energy.", "These are the figures of the magnetic order that is given, and can change much with that order. The plasma energy and colour can be far off if the moments are false.", "The lowest plasmon is taken as the first energy at which ε₁ rises through zero with an ε₂ under 2, or under 5 if that zero is sharp. The strongest peak of energy loss can lie far higher. Over 8 eV ε₁ often grazes zero, so the plasmon can be many eV wide, and another zero could have counted. Its energy hasn't been tested against measurement.", "The remaining notes are on the crystal's structure and ground state.", "r²SCAN puts the magnetic metals Cr, Fe and Co too low in energy beside many of their compounds, so one that has been made can seem unstable, most of all where that element is among its competing phases.", "A non-collinear magnetic order, of which none was calculated, may be lower.", "r²SCAN can give a metal moments that are too large, or that the real one lacks, and can choose the wrong order."], "caution": "The crystal's structure or ground state is in some doubt; see the notes after the results.", "structure": {"cell": {"a": 3.203, "c": 15.828}, "sites": [["Ta", "1a", 0, 0, 0], ["Ta", "2g", 0, 0, 0.2044], ["Ta", "2g", 0, 0, 0.405], ["Mo", "2h", 0.5, 0.5, 0.1017], ["Mo", "2h", 0.5, 0.5, 0.3063], ["Co", "1d", 0.5, 0.5, 0.5]], "relaxed_in": "r²SCAN", "starting_structure": "a calculated one from the Alexandria database"}, "values": {"unscreened_plasma_energy_of_free_electrons_eV": 5.48, "least_unscreened_plasma_energy_over_polarisations_eV": 4.13, "polarisation_of_plasmon_and_onset": "across c", "lowest_plasmon_eV": 23.92, "interband_onset_eV": null, "reflectance_percent": {"450 nm": 51, "550 nm": 53, "633 nm": 55, "650 nm": 56}, "permittivity_at_633_nm": {"ε1": -0.64, "ε2": 21}, "interband_ε2": {"0.5 eV": 117, "0.75 eV": 50, "1 eV": 46, "1.25 eV": 32, "1.5 eV": 24, "2 eV": 20, "3 eV": 19, "5 eV": 17}, "plasmonic_quality_−ε1/ε2_at_633_nm": 0.03, "colour_CIELAB": {"L*": 78, "a*": 1, "b*": 1, "C*": 2}, "sunlight_absorbed_by_an_opaque_piece_percent": 36, "daylight_through_a_10_nm_film_percent": 22, "width_of_hyperbolic_range_eV": 0.0, "absorption_of_a_small_sphere_in_water_um2_per_um3": {"400 to 700 nm": 12, "700 to 1350 nm": 4.5}, "mean_interband_ε2_from_800_to_2500_nm": 48}, "ground_state": {"method": "r²SCAN", "program": "dft", "energy_above_hull_meV_per_atom": 19, "magnetic_order": "ferromagnetic", "kind_of_order_is_decided_in_this_method": false}, "notes_on_the_results": {"notes": ["The free electrons' plasma energy is 5.48 eV (6.0 across c and 4.1 along c). The plasmon is given for light polarised across c, where the crystal conducts best. That polarisation's ε₁ first rises through zero at 1.98 eV, but with an ε₂ of 20 that is too damped to count as a plasmon. The lowest zero that is sharp, or has little loss, is the plasmon at 23.92 eV.", "For light polarised across c, the ε₂ of the transitions between bands is already over 1 at 0.3 eV, the lowest energy that is looked at, so no onset is given. A clear window, in which it stays under 1 just above the plasmon, is looked for only where the plasmon lies under 5 eV.", "The absorption of a small sphere of it in water has no strong, clear peak between 0.5 and 5 eV, but rises to 32 μm² per μm³ by 5 eV. The sphere's plasmon needs ε₁ near −3.5 and a small ε₂.", "From 1.99 eV to 2.15 eV, ε₁ is negative for one polarisation and positive for another, and that is the widest of several such stretches. But to count as hyperbolic it has to be larger in size than ε₂ in both, and no such range is 0.05 eV wide. Within that stretch it comes nearest at 2.03 eV, where ε is 0.75 + 20i across c and −0.69 + 21i along c.", "The remaining notes are on the crystal's structure and ground state.", "The magnetic order is undecided, since the lowest states are too close to rank with confidence."]}, "run_times": {"this_property": ["r²SCAN single point with independent-particle optics (10 atoms, 512 k-points, 99 empty bands, k·p interpolation between the k-points, spin-polarised): 89 min on 4 vCPUs (AMD EPYC)."]}}